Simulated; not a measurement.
{"formula": "Ti2Au3", "space_group": "P4/nmm", "property": "relaxed structure and formation energy", "method": {"name": "r²SCAN", "program": "our DFT code", "known_error": "On alloys and other crystals with few anions or none in our tests, it missed measured formation enthalpies by 0.05 eV per atom and volumes by 1.5% on average. Its competing phases and elements may have used any of our builds. Put on one zero, their energies agreed within 0.13 meV per atom in nine of ten, but about one magnetic run in fifty ended in another state."}, "notes": ["A learned potential took the relaxation's first steps, and DFT finished it. No distortion of lower symmetry was looked for, except any that an order of spins or orbitals brings, so the crystal may be unstable against one.", "The values with spin–orbit coupling rest on a further run, with no atom moved and the spins started along c. All the others leave it out. In our tests on six compounds, our DFT code and VASP differed by 0.01 eV per atom on average in the coupling's effect on the formation energy.", "The hull is built from a list of measured and predicted phases of these elements, in the same method. Most of those were relaxed by a learned potential and then loosely by DFT, which in a few left the potential's cell as it was.", "In our tests the cohesive energies of 22 transition metals missed by 0.4 eV per atom on average, and a compound carries its elements' errors in proportion.", "The states at the Fermi level are averaged over about 0.1 eV.", "A label such as Ti1 counts that element's sites, in the structure's order.", "The formation energy is relative to ω-Ti (lower in r²SCAN than its usual form) and fcc Au.", "r²SCAN can give a metal moments that are too large, or that the real one lacks, and can choose the wrong order."], "caution": "Some of these results are doubtful; see the notes after them.", "structure": {"origin_choice": 2, "cell": {"a": 3.39, "c": 14.664}, "sites": [["Ti", "2c", 0.25, 0.25, 0.056], ["Ti", "2c", 0.25, 0.25, 0.6486], ["Au", "2c", 0.25, 0.25, 0.2549], ["Au", "2c", 0.25, 0.25, 0.4487], ["Au", "2c", 0.25, 0.25, 0.8525]], "relaxed_in": "r²SCAN", "before_relaxation": {"source": "a guess, made by putting other elements into another crystal's structure, and relaxing or resizing it with learned potentials", "space_group": "P4/nmm", "origin_choice": 2, "cell": {"a": 3.402, "c": 14.616}, "sites": [["Ti", "2c", 0.25, 0.25, 0.0555], ["Ti", "2c", 0.25, 0.25, 0.6478], ["Au", "2c", 0.25, 0.25, 0.2556], ["Au", "2c", 0.25, 0.25, 0.4498], ["Au", "2c", 0.25, 0.25, 0.8518]]}}, "values": {"formation_energy_eV_per_atom": -0.477, "energy_above_hull_meV_per_atom": 8, "cohesive_energy_eV_per_atom": 4.4, "band_gap_eV": 0.0, "states_at_fermi_level_per_eV_per_atom": 0.43, "unenhanced_sommerfeld_coefficient_mJ_per_K2_per_mol_of_atoms": 1.0, "density_g_per_cm3": 13.53, "volume_Å3_per_atom": 16.86, "magnetic_order": "antiferromagnetic", "kind_of_order_is_decided_in_this_method": true, "net_moment_μB_per_formula_unit": 0.0, "formation_energy_with_spin_orbit_eV_per_atom": -0.507, "band_gap_with_spin_orbit_eV": 0.0, "states_at_fermi_level_with_spin_orbit_per_eV_per_atom": 0.42, "dimensions_of_bonding": 3, "is_polar": false, "nearest_neighbours_Å": {"Ti–Au": 2.75}, "neighbours": {"Ti1": "6 Au (4 at 2.75, 1 at 2.92 and 1 at 2.98 Å) and 8 Ti (4 at 2.91 and 4 at 3.39 Å)", "Ti2": "10 Au at 2.78 to 2.99 Å and 4 Ti at 3.39 Å", "Au1": "5 Ti (4 at 2.78 and 1 at 2.92 Å) and 5 Au (1 at 2.84 and 4 at 2.87 Å)", "Au2": "5 Ti (4 at 2.79 and 1 at 2.93 Å) and 5 Au (4 at 2.83 and 1 at 2.84 Å)", "Au3": "6 Ti (4 at 2.75, 1 at 2.98 and 1 at 2.99 Å) and 4 Au at 2.87 Å"}, "lowest_mixture_of_other_formulas": [{"formula": "TiAu2", "space_group": "Cmcm", "share_of_atoms": 0.6, "formation_energy_eV_per_atom": -0.489, "structure_is_from": "our own calculations"}, {"formula": "TiAu", "space_group": "Pmma", "share_of_atoms": 0.4, "formation_energy_eV_per_atom": -0.478, "structure_is_from": "the Materials Project"}], "energy_above_that_mixture_meV_per_atom": 8}, "notes_on_the_results": {"notes": ["Learned potentials relaxed some other structures of this formula and put them higher, and DFT didn't calculate them, so one may still be lower. The nearest is in space group I4/mmm, and is estimated to lie about 55 meV per atom higher.", "The relaxed crystal is itself among the listed phases, one built by analogy with a form of Ti₂Cu₃."]}, "run_times": {"relaxation_and_ground_state": ["The learned potential PET-MAD, first guess at the structure, which DFT may not use (10 atoms): 15 s on 4 vCPUs (AMD EPYC).", "Our DFT code, r²SCAN single point, 5 runs (10 atoms): from 11 s (50 k-points, spin-polarised) to 39 s (512 k-points, spin-polarised) on 4 vCPUs (AMD EPYC), summing to 1.8 min.", "Our DFT code, r²SCAN single point, 7 runs (spin-polarised): from 12 s (20 atoms, 128 k-points, light settings) to 54 s (40 atoms, 64 k-points, light settings) on 16 vCPUs (AMD EPYC), summing to 3.6 min.", "Our DFT code, r²SCAN relaxation (10 atoms, 256 k-points, spin-polarised, 5 steps): 14 s on 16 vCPUs (AMD EPYC).", "Our DFT code, r²SCAN single point with band energies (20 atoms, 256 k-points, bands at 100 k-points, spin-polarised): 52 s on 16 vCPUs (AMD EPYC).", "Our DFT code, r²SCAN single point with density of states (20 atoms, 81 k-points, 648-point k-mesh for the density of states, spin-polarised): 28 s on 16 vCPUs (AMD EPYC).", "Our DFT code, r²SCAN+SOC single point with density of states (20 atoms, 81 k-points, 648-point k-mesh for the density of states): 87 s on 16 vCPUs (AMD EPYC).", "Together these used 1.9 vCPU-hours."]}}